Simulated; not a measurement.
{"formula": "CuFeSe2", "space_group": "P-42m", "property": "relaxed structure and ground state", "method": {"name": "PBE+D3", "program": "dft", "in_general": "The crystal is relaxed with density functional theory in a plane-wave PAW code, using PBE+D3, with spin. That is PBE, a GGA functional, with the D3(BJ) correction for dispersion forces. DFT starts from a learned potential's guess (PET-MAD or PET-OMat) where that lies near the starting structure, and from the starting structure too where the guess goes far. A few collinear magnetic orders are tried wherever a moment survives, and the relaxation keeps the starting symmetry unless such an order lowers it. All this is at 0 K, for perfectly ordered crystals, without zero-point energy, spin–orbit coupling or a Hubbard U.", "caveats": ["X-rays barely tell Cu from Fe. Here Fe is on two sites in equal numbers, as Mössbauer spectra show. The structure was published in P-42c, but lies within 0.1 Å of one in P-42m with half the cell."]}, "caution": "Some of these results are doubtful; see the notes after them.", "values": {"volume_Å3_per_atom": 19.7, "density_g_per_cm3": 5.84, "formation_energy_eV_per_atom": -0.245, "band_gap_eV": 0.26, "least_direct_gap_eV": 0.47, "magnetic_order": "antiferromagnetic", "net_spin_moment_μB_per_formula_unit": 0.0, "largest_atomic_spin_moment_μB": 2.62}, "structure": {"cell": {"a": 5.406, "c": 5.391}, "sites": [["Cu", "2e", 0.5, 0, 0], ["Fe", "1a", 0, 0, 0], ["Fe", "1c", 0, 0, 0.5], ["Se", "4n", 0.2537, 0.2537, 0.2657]], "relaxed_in": "PBE+D3", "starting_structure": "a guess, made by exchanging Cu and Fe in an entry of the Crystallography Open Database", "before_relaxation": {"space_group": "P-42c", "cell": {"a": 5.53, "c": 11.049}, "sites": [["Fe", "2a", 0, 0, 0.25], ["Fe", "2e", 0, 0, 0], ["Cu", "4m", 0, 0.5, 0.0001], ["Se", "8n", 0.2487, 0.2597, 0.1254]]}}, "notes_on_the_results": {"notes": ["Relaxed CuFeSe₂: space group P-42m, 8 atoms in the primitive cell, 19.70 Å³ per atom, 5.84 g/cm³", "The crystal began in space group P-42c with 16 atoms in the primitive cell, and ended within 0.03 Å of this higher symmetry.", "Neighbours: Cu has 4 Se at 2.39 Å and 2 Fe at 2.70 Å [CuSe₄ tetrahedron]. Fe1 has 4 Se at 2.41 Å, 2 Fe at 2.70 Å and 4 Cu at 2.70 Å [FeSe₄ tetrahedron]. Fe2 has 4 Se at 2.31 Å and 2 Fe at 2.70 Å [FeSe₄ tetrahedron, angles 107 to 114°]. Se has 2 Fe at 2.31 and 2.41 Å and 2 Cu at 2.39 Å. The shortest Cu–Cu distance is 3.82 Å.", "DFT ends in this structure both from the starting structure and from a learned potential's guess.", "Formation energy: −0.245 eV per atom, from fcc Cu (space group Fm-3m), ferromagnetic bcc Fe (space group Im-3m) and trigonal Se (space group P3_121).", "D3's coefficients for Fe aren't steady in this crystal. As its lengths go from 85% to 102%, their change moves D3's energy by 41 meV per atom, by the program s-dftd3. In our tests of HSE06+D3, crystals in which it moved by over 8 meV per atom typically came out 2% larger in volume than in r²SCAN+rVV10, and others 3% smaller. So this cell and its energy may be false.", "Magnetism: antiferromagnetic, with no net moment. Spins are opposed in all of the Fe1–Fe2 pairs at 2.70 Å. The spins form alternating (112) layers, 2.2 Å apart. The moments within atomic spheres, whose radii are about 0.4 of each atom's shortest bond and so grow with it, are Fe2 ±2.57, Fe1 ±2.62 μB.", "This is the lowest state found from 21 collinear starts. On the structure relaxed from parallel spins, rougher runs with fewer k-points give the states these energies in meV per Fe, by the share of pairs that are opposed: this order (all of Fe1–Fe2 at 2.68 Å, none of Fe2–Fe2 at 5.37 Å and all at 5.39 Å), −316; all of Fe1–Fe2 at 2.68 Å, none of Fe2–Fe2 at 5.37 Å and half at 5.39 Å, −314; all of Fe1–Fe2 at 2.68 Å, none of Fe2–Fe2 at 5.37 Å and none at 5.39 Å, −300; parallel, 0. With each relaxed and with the full k-points, this state lies 318 meV per Fe below parallel spins. The list leaves out further states, from −132 up.", "Band gap (PBE+D3): 0.26 eV, indirect. The least direct gap is 0.47 eV. That is in the zone of the magnetic cell, which is twice as large as the crystal's primitive cell and folds its bands."], "on_the_method": {"caveats": ["D3's coefficients for Fe aren't steady in this crystal. As its lengths go from 85% to 102%, their change moves D3's energy by 41 meV per atom, by the program s-dftd3. In our tests of HSE06+D3, crystals in which it moved by over 8 meV per atom typically came out 2% larger in volume than in r²SCAN+rVV10, and others 3% smaller. So this cell and its energy may be false.", "D3's coefficients change steeply with this crystal's size, which may have given it a false cell, energy, modulus or magnetic order."]}}, "run_times": {"this_calculation": ["The learned potential PET-OMat, first guess at the structure, which DFT may not use (16 atoms): 8 s on 4 vCPUs (Intel Xeon).", "PBE+D3 single point, 19 runs (16 atoms): from 13 s (100 k-points, light settings) to 51 s (100 k-points, spin-polarised, light settings) on 4 vCPUs, summing to 9.7 min.", "PBE+D3 single point, 10 runs (spin-polarised): from 17 s (16 atoms, 294 k-points) to 2.1 min (32 atoms, 64 k-points, light settings) on 16 vCPUs, summing to 8.3 min.", "PBE+D3 relaxation, 8 runs: from 27 s (16 atoms, 75 k-points, spin-polarised, 12 steps) to 4.7 min (32 atoms, 72 k-points, spin-polarised, 9 steps) on 16 vCPUs, summing to 11 min.", "PBE+D3 single point with band energies, 2 runs (16 atoms, 175 k-points, spin-polarised): 30 s (bands at 67 k-points) and 45 s (bands at 19 k-points) on 16 vCPUs.", "s-dftd3, D3 dispersion energies at several volumes (16 atoms): 1 s on 4 vCPUs (Intel Xeon).", "Together these used 6.2 vCPU-hours."]}}